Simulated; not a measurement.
{"formula": "Ag2Ga2SeS3", "space_group": "C2", "property": "point defect", "of": {"defect": "Sr on Ag's site"}, "method": {"name": "r²SCAN supercell at one k-point, searched from several starting structures in PBEsol, corrected for its size, and set against HSE06's band edges", "program": "VASP 6.6.1, with our DFT code for the band edges and the permittivity, and pydefect 0.10.1 for the correction", "known_error": "Twenty donors' levels were 0.15 eV from measured ones on average, but the seven deeper than 0.1 eV were 0.4 off and the worst 1.4; formation energies were 0.5 eV off for Schottky and Frenkel pairs, nearly all in halides, and a like calculation of neutral oxygen vacancies was 0.8 eV off."}, "notes": ["Charges from +1 to −1 were calculated, in a supercell of 48 atoms whose images lie 10.6 Å apart. There, at one mean-value k-point, away from Γ, VASP relaxed eight defect structures with PBEsol, and then, with r²SCAN, the best at each charge that the defect held. A relaxation stops, often at its first step in the second functional, once it is predicted to gain under 4 meV more in the first or 8 meV in the second, and that gain is counted. One that runs out of steps may have up to 50 meV left. The size correction (after Kumagai and Oba) uses a static permittivity of 9.4 to 9.6 by axis.", "Only the nearest neighbours are listed, so longer bonds may be left out.", "The remaining notes are on the crystal's structure and ground state.", "r²SCAN puts Cu's and Ag's filled d levels too high, so such a compound's gap is typically 0.6 to 1.1 eV too narrow, and can close."], "caution": "Some of these results are doubtful; see the notes after them.", "values": {"stable_charges": null, "transition_levels": null, "formation_energy_with_fermi_level_at_valence_band_top_eV": null, "formation_energy_with_fermi_level_in_mid_gap_eV": null}, "structure": {"cell": {"a": 11.988, "b": 5.763, "c": 5.877, "beta": 118.54}, "sites": [["Ag", "4c", 0.135, 0, 0.871], ["Ga", "4c", 0.126, 0.4825, 0.3803], ["Se", "2a", 0, 0.7101, 0], ["S", "2b", 0, 0.2732, 0.5], ["S", "4c", 0.249, 0.2322, 0.2919]], "relaxed_in": "r²SCAN", "starting_structure": "a calculated one from the Materials Project"}, "ground_state": {"method": "r²SCAN", "program": "our DFT code", "energy_above_hull_meV_per_atom": 3, "magnetic_order": "none"}, "notes_on_the_results": {"notes": ["The band edges are HSE06's, by our DFT code, 2.0 eV apart. Aligned by the mean electrostatic potential, HSE06's valence-band top lies 0.45 eV below r²SCAN's, and its conduction-band bottom 0.22 eV above r²SCAN's, whose gap is 1.36 eV with the supercell's settings. Unless it is said below, a deep level stays put while those edges move, so its depth changes by that edge's shift.", "The defect's levels aren't settled, since at a charge of −1 the whole cell rearranged. Started from the same rearrangement, the perfect supercell gains nothing that matters in PBEsol, so the rearrangement is the defect's own, and reaches too far for this cell.", "The study goes on without counting those runs of the defect, so none of the numbers below is settled. That leaves no calculated state at a charge of −1, though one there may be stable. It may lie far lower, so any formation energy below may be far too high, and any charge beyond those that were calculated is a guess. As the Fermi level rises through the gap, the defect's charge goes from +1 to 0. (+1/0) is shallow: no deeper state of its electron was found, and a hydrogen-like model with a calculated band mass of 0.17 free-electron masses binds it by roughly 0.026 eV.", "At a charge of +1, it has 3 S at 2.78 to 2.83 Å and 1 Se at 2.98 Å, where Ag had 3 S at 2.55 Å and 1 Se at 2.68 Å, and lies 0.3 Å off the site.", "Formation energy, not settled: 1.29 eV with the Fermi level in mid-gap (0.28 eV at the valence-band top and 2.28 eV at the conduction-band bottom), under the conditions of growth that favour the defect most, with chemical potentials, counted from the elements at 0 K, of −4.58 eV for Sr and 0.00 eV for Ag, in equilibrium with elemental Ag, solid AgGaSe₂ from the Materials Project and solid SrGa₂S₄ from the Materials Project. These energies put the crystal 3 meV per atom above its competing phases of other formulas, which is within the functional's error, so it is taken as level with them, which narrows the chemical potentials' range or fixes them.", "At a charge of −1 at least one starting structure didn't settle, or rearranged the whole cell, and is left out. At a charge of −1 the extra electrons spread widely from each of the search's usual starting structures that settled in PBEsol, whose conduction band lies too low. So four distorted starting structures were relaxed again at a k-point where that band lies 0.47 eV higher. The lowest structure that kept those electrons localised is the best at that charge back at the usual k-point, but its distortion reaches too far for this cell. A DX centre isn't ruled out.", "These further numbers aren't settled. A state at a charge of −1 isn't counted, since the whole cell rearranged. If it is counted, then by r²SCAN's own states, at +1 and −1, the uncounted state at a charge of −1 misses being stable by 0.15 eV."]}, "run_times": {"this_property": ["Our DFT code, r²SCAN single point (8 atoms, 60 k-points): 12 s on 4 vCPUs (AMD EPYC).", "Our DFT code, HSE06 single point with band energies (8 atoms, 100 k-points, bands at 3 k-points): 99 s on 16 vCPUs (AMD EPYC).", "Our DFT code, r²SCAN single point with band energies (8 atoms, 5×5×5 k-mesh, bands at 4 k-points): 16 s on 4 vCPUs (AMD EPYC).", "Our DFT code, r²SCAN DFPT Γ-point phonons, permittivity and Born charges with their ground state (8 atoms, 128 k-points, 726-point k-mesh for the density and further k-points of its own for the field's response): 2.3 min on 16 vCPUs (AMD EPYC).", "pydefect, finite-size charge corrections, 15 runs: 1 to 3 s each on 4 vCPUs, summing to 38 s.", "Its runs, timed or not, include those on the perfect crystal, and any on an element, but not those behind its hull of competing phases."]}}